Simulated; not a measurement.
{"formula": "Y2Ru2Si", "space_group": "C2/c", "property": "orbital make-up of the electronic states", "method": {"name": "r²SCAN, with Löwdin's projections of the states", "program": "our DFT code", "known_error": "In our tests on 61 crystals, our DFT code and VASP agreed within 0.05 eV on a centre and 1 point on a share nine times in ten, but another choice of orbitals often changes a share by 10 to 60% of itself, and typically moves a centre by 0.1 eV, or by 0.3 for an early metal's d and 0.7 for a metal's p."}, "notes": ["Our DFT code projects the states on free atoms' orbitals, made orthogonal by Löwdin's method, and our own script averages over energy, so counts and shares are approximate.", "A shell's centre is the mean energy of the middle 80% of its filled states, over all its element's atoms, and its marks are the means around their 10% and 90% points. Its count includes its share of the bonds, so a formally empty shell has one too.", "Energies are from the Fermi level, and states are counted down to −12 eV, or −17 for Y 4d and Si 3p. A shell may have gaps between its marks, so its centre is a mean and needn't be a level. Weight in a distant band can pull a mark far out, and the centre too.", "Densities of states are of both spins, and are converged to about 5%, except beside narrow peaks and in dips. Those at the Fermi level are averaged over about 0.1 eV, so beside a steep edge they take in its tail.", "The rest of the states lies in shells that aren't named, such as most elements' outer s, or in no orbital, as between the atoms. Most metals' empty p shells aren't projected on, so their neighbours' counts and shares take in part of that weight.", "The d shell of Y is wide enough to take in part of the neighbours' states, so its weight in the filled states and at the Fermi level can be too high."], "values": {"filled_shells": {"Y 4d": {"electrons_per_atom": 1.9, "centre_eV": -2.28, "lower_mark_eV": -5.0, "upper_mark_eV": -0.5}, "Ru 4d": {"electrons_per_atom": 7.5, "centre_eV": -2.14, "lower_mark_eV": -3.9, "upper_mark_eV": -0.8}, "Si 3p": {"electrons_per_atom": 2.7, "centre_eV": -3.52, "lower_mark_eV": -4.8, "upper_mark_eV": -1.0}}, "states_at_the_fermi_level_per_eV_per_atom": 0.43, "mean_states_per_eV_per_atom_in_ranges_from_the_fermi_level": {"−1.5 to 0 eV": 0.85, "−0.3 to 0 eV": 0.52, "0 to 0.3 eV": 0.42, "0 to 1.5 eV": 0.73}, "shares_at_the_fermi_level_percent": {"Ru 4d": 42, "Y 4d": 32, "Si 3p": 12, "the rest": 14}, "states_at_the_fermi_level_per_eV_per_atom_of_its_element": {"Y 4d": 0.34, "Ru 4d": 0.45, "Si 3p": 0.27}}, "structure": {"cell": {"a": 10.137, "b": 5.451, "c": 7.277, "beta": 102.56}, "sites": [["Y", "8f", 0.1419, 0.1426, 0.1418], ["Ru", "8f", 0.1325, 0.3552, 0.5134], ["Si", "4e", 0, 0.5946, 0.25]], "relaxed_in": "r²SCAN", "starting_structure": "a calculated one from the Alexandria database"}, "ground_state": {"method": "r²SCAN", "program": "our DFT code", "energy_above_hull_meV_per_atom": 43, "magnetic_order": "none"}, "notes_on_the_results": {"notes": ["Within 1.5 eV of the Fermi level the density of states, per eV and atom and averaged over about 0.1 eV, is highest (1.67) at the lower end of that range. Within 1.5 eV of the Fermi level it is lowest (0.39) at +0.10 eV."]}, "run_times": {"this_property": ["Our DFT code, r²SCAN single point with density of states (10 atoms, 320 k-points, 1,960-point k-mesh for the density of states): 40 s on 16 vCPUs (AMD EPYC)."]}}